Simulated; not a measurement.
{"formula": "La4MgZn3", "space_group": "Pmmm", "property": "relaxed structure and formation energy", "method": {"name": "r²SCAN", "program": "dft", "known_error": "On alloys and other crystals with few anions or none in our tests, it missed measured formation enthalpies by 0.05 eV per atom and volumes by 1.5% on average. Its competing phases and elements may have used any of our builds. Put on one zero, their energies agreed within 0.13 meV per atom in nine of ten, but about one magnetic run in fifty ended in another state."}, "notes": ["A learned potential took the relaxation's first steps, and DFT finished it. No distortion of lower symmetry was looked for, except any that an order of spins or orbitals brings, so the crystal may be unstable against one.", "The hull is built from a list of measured and predicted phases of these elements, in the same method. Most of those were relaxed by a learned potential and then loosely by DFT, which in a few left the potential's cell as it was.", "The states at the Fermi level are averaged over about 0.1 eV.", "A label such as La1 counts that element's sites, in the structure's order.", "The formation energy is relative to double hcp La, hcp Mg and hcp Zn.", "Our list of phases has no other structure of this formula, so none was compared."], "values": {"formation_energy_eV_per_atom": -0.264, "energy_above_hull_meV_per_atom": 16, "cohesive_energy_eV_per_atom": 3.0, "band_gap_eV": 0.0, "states_at_fermi_level_per_eV_per_atom": 1.03, "unenhanced_sommerfeld_coefficient_mJ_per_K2_per_mol_of_atoms": 2.42, "density_g_per_cm3": 5.85, "volume_Å3_per_atom": 27.52, "magnetic_order": "none", "dimensions_of_bonding": 3, "is_polar": false, "nearest_neighbours_Å": {"La–Zn": 3.19, "La–Mg": 3.29}, "neighbours": {"La1": "4 Zn at 3.23 Å, 4 Mg at 3.29 Å and 6 La (2 at 3.81 and 4 at 3.89 Å)", "La2": "8 Zn (4 at 3.29 and 4 at 3.36 Å) and 6 La (4 at 3.71 and 2 at 3.81 Å)", "La3": "6 Zn (2 at 3.19 and 4 at 3.30 Å), 2 Mg at 3.40 Å and 6 La (2 at 3.71, 2 at 3.81 and 2 at 3.89 Å)", "Mg": "8 La (4 at 3.29 and 4 at 3.40 Å)", "Zn1": "8 La (4 at 3.19 and 4 at 3.29 Å) [cube]", "Zn2": "8 La (2 at 3.23, 4 at 3.30 and 2 at 3.36 Å)"}, "shortest_distances_of_other_pairs_Å": {"Mg–Zn": 3.74, "Mg–Mg": 3.81, "Zn–Zn": 3.81}, "lowest_mixture_of_other_formulas": [{"formula": "LaZn", "space_group": "Pm-3m", "share_of_atoms": 0.5, "formation_energy_eV_per_atom": -0.329, "structure_is_from": "the Materials Project"}, {"formula": "La2MgZn", "space_group": "P4/mmm", "share_of_atoms": 0.5, "formation_energy_eV_per_atom": -0.231, "structure_is_from": "Alexandria"}], "energy_above_that_mixture_meV_per_atom": 16}, "structure": {"cell": {"a": 3.807, "b": 5.379, "c": 10.752}, "sites": [["La", "1a", 0, 0, 0], ["La", "1c", 0, 0, 0.5], ["La", "2r", 0, 0.5, 0.262], ["Mg", "1f", 0.5, 0.5, 0], ["Zn", "1h", 0.5, 0.5, 0.5], ["Zn", "2s", 0.5, 0, 0.2423]], "relaxed_in": "r²SCAN", "before_relaxation": {"source": "a calculated one from the Alexandria database", "space_group": "Pmmm", "cell": {"a": 3.823, "b": 5.375, "c": 10.744}, "sites": [["La", "1a", 0, 0, 0], ["La", "1c", 0, 0, 0.5], ["La", "2r", 0, 0.5, 0.2611], ["Mg", "1f", 0.5, 0.5, 0], ["Zn", "1h", 0.5, 0.5, 0.5], ["Zn", "2s", 0.5, 0, 0.2438]]}}, "notes_on_the_results": {"notes": ["The relaxed crystal is itself among the listed phases, one from Alexandria.", "Weak moments appear on a coarse mesh of k-points, but the finest leaves only a net 0.24 μB in its cell of 8 atoms, which counts as a trace."]}, "run_times": {"relaxation_and_ground_state": ["The learned potential PET-MAD, first guess at the structure, which DFT may not use (8 atoms): 11 s on 4 vCPUs (AMD EPYC).", "r²SCAN single point, 10 runs (8 atoms): from 13 s (216 k-points, light settings) to 36 s (216 k-points, spin-polarised, light settings) on 4 vCPUs (AMD EPYC), summing to 4.5 min.", "r²SCAN single point, 5 runs (spin-polarised): from 11 s (16 atoms, 108 k-points, light settings) to 25 s (8 atoms, 420 k-points) on 16 vCPUs (AMD EPYC), summing to 86 s.", "r²SCAN relaxation, 2 runs (8 atoms, 180 k-points, spin-polarised, 5 steps): 20 to 23 s each on 16 vCPUs (AMD EPYC).", "r²SCAN single point with band energies (8 atoms, 216 k-points, bands at 202 k-points): 10 s on 16 vCPUs (AMD EPYC).", "Together these used 56 vCPU-minutes."]}}